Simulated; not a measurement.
{"formula": "Ti6Ge2As", "space_group": "P-62m", "property": "optical response and colour of a metal", "method": {"name": "r²SCAN", "program": "dft", "known_error": "In our tests on 21 metals, its reflectance near 633 nm missed the measured one by 4 percentage points in the median, but by 19 to 28 in copper, TiN and AuAl₂, and in an earlier test by 38 in VN."}, "notes": ["The spectrum is that of independent particles, without local fields or spin–orbit coupling. The free electrons' damping isn't calculated, but taken as 0.1 eV. The transitions between bands are smeared by 0.1 eV, and their lifetimes, which would smooth peaks and dips, are left out.", "A reflectance is a flat surface's at normal incidence, and the colour is that of its mirror reflection in daylight. They and ε are means over polarisations. The film is free-standing and has that mean ε, and the sunlight is AM1.5G. The sphere is far smaller than the wavelength, and a value for a range is a mean over photon energy. The dip is the lowest clear local minimum from 390 to 750 nm, and its place is only rough.", "The lowest plasmon is taken as the first energy at which ε₁ rises through zero with an ε₂ under 2, or under 5 if that zero is sharp. The strongest peak of energy loss can lie far higher. Over 8 eV ε₁ often grazes zero, so the plasmon can be many eV wide, and another zero could have counted. Its energy hasn't been tested against measurement."], "values": {"unscreened_plasma_energy_of_free_electrons_eV": 2.19, "least_unscreened_plasma_energy_over_polarisations_eV": 1.56, "polarisation_of_plasmon_and_onset": "along c", "lowest_plasmon_eV": 18.48, "interband_onset_eV": null, "reflectance_percent": {"450 nm": 46, "550 nm": 44, "633 nm": 60, "650 nm": 61}, "permittivity_at_633_nm": {"ε1": -6.3, "ε2": 17}, "dip_in_reflectance": {"wavelength_nm": 510, "reflectance_percent": 40}, "interband_ε2": {"0.5 eV": 58, "0.75 eV": 41, "1 eV": 36, "1.25 eV": 44, "1.5 eV": 36, "2 eV": 16, "3 eV": 17, "5 eV": 11}, "plasmonic_quality_−ε1/ε2_at_633_nm": 0.37, "colour_CIELAB": {"L*": 74, "a*": 12, "b*": 1, "C*": 12}, "sunlight_absorbed_by_an_opaque_piece_percent": 43, "daylight_through_a_10_nm_film_percent": 34, "width_of_hyperbolic_range_eV": 0.0, "absorption_of_a_small_sphere_in_water_um2_per_um3": {"400 to 700 nm": 15, "700 to 1350 nm": 3.9}, "mean_interband_ε2_from_800_to_2500_nm": 41}, "structure": {"cell": {"a": 6.875, "c": 3.546}, "sites": [["Ti", "3f", 0.2575, 0, 0], ["Ti", "3g", 0.5972, 0, 0.5], ["Ge", "2c", "1/3", "2/3", 0], ["As", "1b", 0, 0, 0.5]], "relaxed_in": "r²SCAN", "starting_structure": "a guess, made by putting other elements into a known structure and scaling its cell"}, "ground_state": {"method": "r²SCAN", "program": "dft", "energy_above_hull_meV_per_atom": 0, "magnetic_order": "none"}, "notes_on_the_results": {"notes": ["The free electrons' plasma energy is 2.19 eV (1.6 across c and 3.1 along c). The plasmon is given for light polarised along c, where the crystal conducts best. That polarisation's ε₁ first rises through zero at 0.73 eV, but with an ε₂ of 34 that is too damped to count as a plasmon. The lowest zero that is sharp, or has little loss, is the plasmon at 18.48 eV.", "Up to 8 eV, the mean ε₂ of the transitions between bands has local peaks of 46 at 1.2 eV, 18 at 2.9 eV, 13 at 5.2 eV and 7.5 at 7.3 eV. For light polarised along c, the ε₂ of the transitions between bands is already over 1 at 0.3 eV, the lowest energy that is looked at, so no onset is given. A clear window, in which it stays under 1 just above the plasmon, is looked for only where the plasmon lies under 5 eV.", "At 633 nm, depending on the polarisation, it reflects 63% across c and 54% along c, a contrast of 9 points.", "Between 0.5 and 5 eV, a small sphere of it in water absorbs with its most prominent peak at 4.04 eV, where its cross-section for each volume is 42 μm² per μm³ and ε is 0.62 + 8.1i. The sphere's plasmon needs ε₁ near −3.5 and a small ε₂.", "From 2.96 eV to 3.43 eV, ε₁ is negative for one polarisation and positive for another, and that is the widest of several such stretches. But to count as hyperbolic it has to be larger in size than ε₂ in both, and no such range is 0.05 eV wide. Within that stretch it comes nearest at 3.09 eV, where ε is −2.9 + 16i across c and 2.7 + 15i along c."]}, "run_times": {"this_property": ["r²SCAN single point with independent-particle optics (9 atoms, 588 k-points, 132 bands, k·p interpolation between the k-points): 90 s on 4 vCPUs (AMD EPYC)."]}}